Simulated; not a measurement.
{"what": "The least recoil energy that knocks HfS₄ off a surface, as in sputtering and in the ion step of plasma atomic layer etching", "surface": "a rearranged form of bare monoclinic HfO₂(001), then modified (O replaced by S: 9 in the cell, or 8.5 per nm²)", "kick": "It's given to the group HfS₄, led by its Hf, with ligands that it shared with its neighbours, along the outward normal. All its atoms get the same velocity, whereas a real collision usually hits one. Of a recoil of the Hf alone, only 58% would be the motion of the group as a whole, so its threshold could be quite different.", "series": "Other records change the material, its ending, the modifier, its coverage, the kicked atoms or the angle.", "method": "Born–Oppenheimer molecular dynamics in plane-wave PAW DFT, with r²SCAN in VASP, a cutoff of 400 eV and no dipole correction. It has Γ alone, Gaussian smearing of 0.08 eV, whose free energy it follows, and the PAW files Hf_pv, O and S.", "search": "The kicked atoms are given one common velocity, and the rest start still, at 0 K. Velocity Verlet moves them on VASP's forces, with no thermostat and a time step that keeps each move under about 0.1 Å. As bonds stretch, the electrons are solved again from spin-polarised starts, and a lower state is taken. A trial near the threshold then goes back to about where that state became the lower. The energy that it still gains is added to the outward motion of the kicked atoms and their ligands. A trial ends once the leading atom has turned back, or has come clear, with whatever it carries, by 2.5 Å more than the covalent radii's sum and at least 4 Å, or by 0.8 Å less once it's over the whole slab and pulled by under 0.2 eV/Å. One that does neither in 1.6 ps or 700 steps, or that nears the slab's next image, counts as not leaving. One that is clear counts as leaving if it has energy to spare. That is its kinetic energy along the normal, less the binding that remains and the numerical drift of the total energy, of which a hot molecule, or one with atoms that weren't kicked, is charged only its rise's share. The binding comes from the slab and the fragment calculated apart, each neutral and as it stands. Kicks are tried until one that takes it off and one that doesn't lie within 6%. That assumes that a stronger kick never does less, which can fail where the atom runs into others or can take them with it. Where that seemed likely, a weaker kick was tried too.", "limits": "This is one site and one direction, and counts only the first flight. What leaves is taken to be neutral, and the electrons stay in their lowest state that was found. Their total spin is free to change, which a real flight may be too quick for, and would then cost more. There are no vibrations, which would spread the threshold, and no spin–orbit coupling, which would lower it for a heavy open-shell atom. It isn't the ion energy at which sputtering begins, since an ion passes on only part of its energy, and that has to be turned outwards.", "check_against_measurements": "Three thresholds in r²SCAN were checked against electron-beam damage. A threshold's largest part is the energy to free an atom, which was checked by 24 elements' cohesive energies, without zero-point or spin–orbit terms. In r²SCAN those are a mean of 0.36 eV (6%) off, and the differences between elements 0.51 eV (25%), of which 94% have the right sign. The three thresholds meet the marks that were set beforehand, and those differences miss theirs, of 20%. Neither check has a surface of this sort, so it's unchecked.", "slab": "Hf₃₂O₅₅S₉, over 106 Å². The slab was cut from the bulk crystal, with 4 trilayers, of which the lowest is held. Its back is bare and relaxed. All that, and any count in its name, describes the surface as it was first made. A further search with nothing added, on learned potentials and then in DFT, found a rearranged form, which is the start here. Its energy against the first, in eV a cell, is -0.35 in r²SCAN+rVV10, -0.07 in RPBE and -0.15 in rev-vdW-DF2. Back bonds broken: 2 Hf–O. New ones: 2 Hf–O. A real surface needn't have this form. The modified layer is the lowest, in r²SCAN+rVV10 in our DFT code, of those that learned potentials proposed after 9,477 trial structures. A plasma leaves a layer that is less ordered, and often thicker. Its lattice is r²SCAN+rVV10's, from our DFT code. Its free atoms were relaxed in r²SCAN in VASP, to a largest force of 0.04 eV/Å.", "threshold_in_r²SCAN": {"eV": 16.9, "between_eV": [16.67, 17.59], "found": "where the spare energy vanishes, by interpolation", "the_Hf_leaves_just_above_it_as": "HfS₂"}, "the_kicked_atoms": {"about": "In r²SCAN, before the kick. Bonds are judged by distance, up to 1.25 times the covalent radii's sum, but none is counted between a compound's cations, and only one for an H on a non-metal. Bader's charges scatter by about 0.1 e between like atoms.", "kicked_mass_Da": 306.7, "depth_of_the_Hf_under_the_highest_atom_Å": 1.38, "bonds_to_the_rest_Å": {"Hf–O": [2.15, 2.19], "S–Hf": [2.39, 2.41, 2.46, 2.47, 2.54, 2.63, 3.16]}, "bonds_within_the_group_Å": {"Hf–S": [2.4, 2.43, 2.51, 2.67]}, "Bader_charges_e": {"the_kicked_Hf": 2.27, "the_whole_group": -2.04, "mean_of_the_atoms_that_hold_it": {"Hf": 2.44, "O": -1.33}}, "the_slab's_gap_on_these_k_points_eV": 2.51}, "frozen_removal_energy": {"about": "The energy to take the kicked atoms far away with every atom frozen, theirs and the slab's, as single points on the r²SCAN structure. The slab and the free atoms are each neutral, and each the lowest that a few starting spins led to. The other methods start from r²SCAN's electronic states, and only rVV10 has long-range dispersion. Nothing relaxes, so it's more than a desorption energy.", "eV": {"r²SCAN": 20.45, "r²SCAN+rVV10": 21.37, "PBEsol": 20.18, "RPBE": 17.06, "HSE06": 20.37}, "the_methods": "agree that it costs energy", "spread_eV": 4.3, "spread_%_of_r²SCAN's": 21.1, "moments_in_r²SCAN_μB": {"free HfS₄": 2, "the slab that is left": 0.0}}, "trials_in_r²SCAN": [{"kick_eV": 16.67, "outcome": "HfS₂ comes clear, but would fall back", "kicked_atoms_that_the_Hf_left_behind": ["S", "S"], "after_fs": 472, "steps_calculated": 163, "highest_rise_of_the_group's_centre_Å": 5.25, "binding_that_remains_eV": 0.24, "spare_eV": -0.18, "gained_by_changes_of_spin_state_eV": 0.2, "drift_of_the_total_energy_%_of_the_kick": 4.0}, {"kick_eV": 17.59, "outcome": "HfS₂ leaves", "kicked_atoms_that_the_Hf_left_behind": ["S", "S"], "after_fs": 306, "steps_calculated": 107, "highest_rise_of_the_group's_centre_Å": 5.1, "kinetic_energy_along_the_normal_eV": 0.96, "binding_that_remains_eV": 0.2, "spare_eV": 0.55, "drift_of_the_total_energy_%_of_the_kick": 2.2}, {"kick_eV": 28.92, "outcome": "HfS₂ leaves", "kicked_atoms_that_the_Hf_left_behind": ["S", "S"], "after_fs": 149, "steps_calculated": 66, "highest_rise_of_the_group's_centre_Å": 5.22, "kinetic_energy_along_the_normal_eV": 12.02, "binding_that_remains_eV": 0.12, "spare_eV": 11.77, "drift_of_the_total_energy_%_of_the_kick": 0.5}], "the_slowest_flight_that_left": {"about": "In r²SCAN, after the kick of 17.59 eV. The rise, the kinetic energy and the pull are along the normal, for the centre of mass of the kicked atoms with any ligands that hung on them, less any that have broken away. Their moment is that within the PAW spheres, which hold only part of it.", "columns": ["fs", "rise_Å", "kinetic_energy_eV", "the_cell's_potential_energy_eV", "pull_back_eV_per_Å", "moment_μB"], "rows": [[16.07, 0.52, 14.5, 2.78, 9.27, 0.0], [35.16, 1.04, 9.59, 5.48, 8.92, 0.0], [57.25, 1.52, 5.75, 5.88, 6.66, 0.0], [86.79, 2.03, 4.46, 8.54, 0.67, 0.0], [119.79, 2.52, 2.55, 9.84, 4.81, 0.0], [140.79, 3.01, 2.11, 10.95, 3.92, 0.0], [173.79, 3.78, 1.85, 11.66, 1.25, 0.0], [194.79, 4.02, 1.59, 13.47, 0.89, 0.0], [242.64, 4.53, 1.21, 11.6, 0.69, 0.0], [296.81, 5.03, 0.97, 12.11, 0.24, 0.0]], "hardest_pull_eV_per_Å": 9.62, "at_a_rise_of_Å": 0.68, "as_HfS₂_comes_clear": {"angle_from_the_normal_deg": 24, "kinetic_energy_of_its_sideways_motion_eV": 0.19, "kinetic_energy_of_its_rotation_and_vibration_eV": 1.31, "kinetic_energy_of_the_slab_eV": 3.93, "largest_move_of_an_atom_of_the_slab_Å": 1.27}}, "tests_of_the_method": {"The frozen removal energy in r²SCAN on a shifted 2×2 mesh": {"eV": 20.54, "difference_eV": 0.09, "difference_%": 0.5}}, "structure": {"about": "In Å, with atoms counted from 0.", "cell": [[10.179, 0.0, 0.0], [0.0, 10.368, 0.0], [0.0, 0.0, 24.6]], "symbols": ["O", "O", "O", "O", "O", "O", "O", "O", "Hf", "Hf", "Hf", "Hf", "Hf", "Hf", "Hf", "Hf", "O", "O", "O", "O", "O", "O", "O", "O", "O", "O", "O", "O", "O", "O", "O", "O", "Hf", "Hf", "Hf", "Hf", "Hf", "Hf", "Hf", "Hf", "O", "O", "O", "O", "O", "O", "O", "O", "O", "O", "O", "O", "O", "O", "O", "O", "Hf", "Hf", "Hf", "Hf", "Hf", "Hf", "Hf", "Hf", "O", "O", "O", "O", "O", "O", "O", "O", "O", "O", "O", "O", "O", "Hf", "Hf", "Hf", "Hf", "Hf", "Hf", "Hf", "Hf", "S", "O", "S", "S", "S", "S", "S", "O", "S", "S", "S"], "positions": [[4.043, 3.686, 2.0], [4.043, 8.87, 2.0], [9.132, 3.686, 2.0], [9.132, 8.87, 2.0], [1.29, 1.035, 2.263], [1.29, 6.219, 2.263], [6.38, 1.035, 2.263], [6.38, 6.219, 2.263], [2.806, 4.949, 2.895], [2.806, 10.134, 2.895], [7.896, 4.949, 2.895], [7.896, 10.134, 2.895], [0.106, 2.399, 3.099], [0.106, 7.583, 3.099], [5.196, 2.399, 3.099], [5.196, 7.583, 3.099], [1.55, 3.67, 3.667], [1.55, 8.854, 3.667], [6.64, 3.67, 3.667], [6.64, 8.854, 3.667], [3.633, 1.3, 3.998], [3.633, 6.484, 3.998], [8.723, 1.3, 3.998], [8.723, 6.484, 3.998], [3.913, 3.969, 4.575], [3.916, 9.166, 4.584], [9.001, 3.981, 4.577], [9.0, 9.161, 4.607], [0.88, 1.57, 4.986], [0.882, 6.762, 4.965], [5.978, 1.583, 4.954], [5.975, 6.778, 4.963], [2.47, 2.793, 5.454], [2.467, 7.98, 5.444], [7.566, 2.795, 5.45], [7.53, 8.025, 5.482], [4.76, 0.247, 5.812], [4.759, 5.416, 5.788], [9.849, 0.218, 5.844], [9.815, 5.436, 5.809], [1.165, 4.119, 6.301], [1.191, 9.273, 6.348], [6.276, 4.102, 6.317], [6.309, 9.374, 6.332], [3.201, 1.28, 6.73], [3.202, 6.466, 6.669], [8.327, 1.325, 6.729], [8.289, 6.521, 6.727], [3.543, 3.8, 7.129], [3.593, 9.016, 7.143], [8.669, 3.862, 7.134], [8.649, 9.061, 7.213], [0.537, 1.013, 7.657], [0.492, 6.262, 7.632], [5.633, 1.132, 7.585], [5.605, 6.25, 7.559], [2.043, 4.927, 8.026], [2.061, 10.051, 8.113], [7.081, 4.883, 8.089], [7.135, 10.211, 8.158], [4.28, 2.352, 8.487], [4.379, 7.581, 8.414], [9.523, 2.455, 8.424], [9.316, 7.54, 8.467], [0.734, 3.804, 9.059], [5.534, 4.004, 9.057], [5.86, 8.858, 8.955], [2.939, 1.045, 9.355], [2.934, 6.324, 9.244], [8.263, 1.157, 9.39], [7.847, 6.355, 9.32], [3.131, 3.707, 9.756], [3.106, 8.855, 9.735], [8.2, 3.768, 9.682], [8.224, 8.99, 9.808], [5.26, 6.768, 10.283], [0.316, 1.622, 10.327], [1.5, 3.145, 10.982], [1.799, 7.458, 10.64], [7.626, 2.432, 11.156], [6.498, 8.263, 10.893], [3.457, 0.068, 11.204], [4.516, 4.97, 10.658], [9.633, -0.151, 10.695], [8.674, 5.544, 11.044], [4.897, 9.033, 12.524], [10.799, -1.446, 9.157], [2.531, 5.556, 12.112], [-0.499, 3.773, 12.392], [1.265, 9.277, 12.205], [8.218, 10.847, 12.508], [7.929, 7.204, 12.555], [10.204, 6.631, 10.291], [6.294, 4.238, 12.183], [5.557, 1.257, 10.503], [2.813, 1.955, 12.587]], "held_atoms": [0, 1, 2, 3, 4, 5, 6, 7, 8, 9, 10, 11, 12, 13, 14, 15, 16, 17, 18, 19, 20, 21, 22, 23], "kicked_atoms": [81, 85, 95, 94, 89], "direction_of_the_kick": [0, 0, 1], "moves_of_over_0.2_Å_by_the_end_of_the_trial_at_17.59_eV": {"O 48": [0.03, 0.03, 0.36], "O 50": [0.06, -0.02, 0.24], "O 55": [-0.11, -0.23, 0.27], "Hf 57": [-0.08, -0.05, 0.25], "Hf 58": [0.05, -0.04, 0.23], "Hf 60": [0.01, -0.02, 0.28], "Hf 62": [0.01, 0.02, 0.24], "O 64": [0.32, -0.24, 0.07], "O 65": [0.39, -0.51, 0.31], "O 66": [0.12, -0.11, -0.12], "O 67": [-0.22, 0.08, 0.06], "O 68": [0.08, -0.36, 0.38], "O 69": [-0.4, 0.35, -0.15], "O 70": [0.06, -0.09, 0.25], "O 71": [0.39, -0.31, 0.84], "O 72": [-0.11, -0.39, 0.07], "O 73": [0.26, 0.04, 0.41], "O 75": [0.13, 0.14, 0.14], "O 76": [-0.09, -0.37, 0.12], "Hf 77": [0.18, -0.51, -0.24], "Hf 78": [0.03, -0.1, 0.34], "Hf 79": [-0.48, -0.11, -0.16], "Hf 80": [0.03, 0.28, -0.02], "Hf 81": [-0.51, 0.38, 5.38], "Hf 82": [0.07, 0.24, 0.43], "Hf 83": [0.09, -0.4, 0.46], "Hf 84": [0.12, -0.14, 0.38], "S 85": [-0.75, 0.59, 5.65], "O 86": [0.01, -0.12, 0.16], "S 87": [0.77, 0.81, 0.6], "S 88": [0.98, 0.28, -0.05], "S 89": [-0.25, -0.55, 0.48], "S 90": [-0.18, -0.17, 0.08], "S 91": [-0.19, 0.16, 0.01], "O 92": [0.02, -0.1, 0.23], "S 93": [0.24, 0.1, 0.21], "S 94": [-0.4, -0.57, 0.47], "S 95": [-0.18, 0.53, 3.04]}}, "run_times": ["r²SCAN relaxation in VASP (96 atoms): 698 s on 16 vCPUs (AMD EPYC).", "single point in VASP (r²SCAN), 7 runs (91 to 96 atoms): 234 to 1,723 s each on 16 vCPUs (AMD EPYC, Intel Xeon).", "single points of a free atom or molecule in VASP, in several spin states (r²SCAN), 4 runs (3 to 5 atoms): 101 to 467 s each on 16 vCPUs (AMD EPYC, Intel Xeon).", "a leg of a r²SCAN trajectory in VASP, 9 runs (96 atoms): 526 to 5,068 s each on 16 vCPUs (AMD EPYC).", "single points in VASP (r²SCAN, r²SCAN+rVV10, PBEsol, RPBE), 2 runs (91 to 96 atoms): 265 to 538 s each on 16 vCPUs (AMD EPYC).", "single points of a free atom or molecule in VASP, in several spin states (r²SCAN, r²SCAN+rVV10, PBEsol, RPBE) (5 atoms): 1,044 s on 16 vCPUs (Intel Xeon).", "r²SCAN single point in VASP, with Bader's charges by critic2 (96 atoms): 228 s on 16 vCPUs (AMD EPYC).", "single points in VASP (r²SCAN, HSE06), 2 runs (91 to 96 atoms): 928 to 2,365 s each on 16 vCPUs (AMD EPYC, Intel Xeon).", "single points of a free atom or molecule in VASP, in several spin states (r²SCAN, HSE06) (5 atoms): 874 s on 16 vCPUs (AMD EPYC)."]}